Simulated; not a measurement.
{"material": "amorphous Hf₅₁La₃₇Zr₁₂ oxynitride with 46% N", "family": "amorphous high-κ oxides", "design": {"base": "Hf", "second": "Zr", "second_percent": 12, "third": "La", "third_percent": 37, "fourth": null, "fourth_percent": 0, "nitrogen": 46}, "nominal_atomic_percent": {"Hf": 20.6, "La": 14.95, "N": 27.42, "O": 32.19, "Zr": 4.85}, "method": "One cell of this glass, which learned potentials quenched from the melt and DFT then relaxed. One cell's values scatter about the glass's. Springs kept the hot anions from pairing. So fast a quench leaves more disorder than a real glass has, and the composition may really crystallise or unmix. VASP then calculated the cells in r²SCAN+rVV10 at one k-point, without spin. A cell counts as relaxed if no force is over 0.15 eV/Å. A learned potential proposes how the ions follow a strain or a field, and directions in which it slides are pinned. That can leave one cell's modulus a fifth too high. The moduli are Voigt's averages, an upper bound. Neighbours are counted within 1.32 times the cation's usual distance to its three nearest anions, and their means are over the cations. The mean bond length averages each kind of bond's median. The formation energy is from the elements' crystals and molecules, whose runs had their own cutoff and k-meshes, with no correction. The electrons' responses are plain r²SCAN's. The spectrum is of independent electrons on a finer mesh, with the empty bands raised by HSE06's shift. Tauc's line is fitted where α is 30,000 to 200,000 per cm, and no gap is given where it ends well below the cells' lowest transitions. The index is at 633 nm, from ε∞ in a finite field, with that spectrum's dispersion.", "check_against_measurements": {"summary": "Against measurements on dense films and bulk glasses of oxides and oxynitrides, this method's mean error, and its root-mean-square error in a change, were: density 1% low and 5% (45 cases); Young's modulus 18% low and 21% (29 cases); index 1% high and 3% (34 cases); dielectric constant κ 3% low and 37% (76 cases); Tauc gap 13% low and 23% (31 cases, and 1 with no value). Over amorphous materials of all sorts, they were 1% high and 2% for 50 bond lengths, and 1% high and 13% for 53 coordination numbers. No formation energy or thermal conductivity was compared.", "properties": {"density": {"bar": "met", "least_change_taken_as_resolved": "12%"}, "Young's modulus": {"bar": "missed, with an error in a change of 21% (23% among films), against a bar of 11% and 64% for predicting no change", "least_change_taken_as_resolved": "26%"}, "refractive index": {"bar": "missed, with an error in a change of 4.1% among films, against a bar of 3.5% and 19% for predicting no change", "least_change_taken_as_resolved": "7%"}, "dielectric constant κ": {"bar": "missed, with an error in a change of 37% (45% among films), against a bar of 15% and 90% for predicting no change", "least_change_taken_as_resolved": "57%"}, "Tauc gap": {"bar": "missed, with an error in a change of 23%, against a bar of 9% and 39% for predicting no change", "least_change_taken_as_resolved": "26%"}, "mean bond length": {"bar": "missed, with an error in a change of 2.7% among films, against a bar of 2% and 22% for predicting no change", "least_change_taken_as_resolved": "4%"}, "mean coordination number": {"bar": "missed, with an error in a change of 13% (15% among films), against a bar of 10% and 69% for predicting no change", "least_change_taken_as_resolved": "17%"}}}, "known_limit": "In the comparison with measurements, five of nine films with much La or Zr had a calculated κ of 1.6 to 1.8 times the measured one, though two of LaLuO₃ had a third too little. So a rise in κ that comes from adding either may not be real.", "atoms_in_the_cell": {"Hf": 20, "La": 15, "N": 27, "O": 32, "Zr": 5}, "density_g_per_cm3": 8.093, "youngs_modulus_gpa": 136.33, "mean_coordination": 5.85, "mean_bond_length_angstrom": 2.288, "formation_energy_ev_per_atom": -2.78, "bulk_modulus_gpa": 126.262, "shear_modulus_gpa": 51.638, "failures": [], "structure_from_the_learned_potential": {"cubic_cell_side_angstrom": 11.287, "positions_angstrom": {"Hf": [[1.664, 5.477, 4.802], [3.73, 5.533, 7.422], [6.783, 6.831, 0.717], [3.585, 2.935, 4.641], [3.44, 7.984, 5.549], [4.188, 8.764, 2.665], [4.818, 3.606, 0.814], [9.261, 5.666, 3.896], [8.545, 4.104, 1.322], [3.09, 0.911, 1.983], [6.762, 4.971, 9.324], [10.841, 10.277, 7.963], [9.134, 10.964, 5.124], [3.827, 7.549, 10.521], [4.537, 2.806, 8.728], [10.206, 6.802, 10.778], [1.166, 7.545, 8.325], [1.559, 1.011, 10.415], [10.875, 8.093, 5.148], [6.79, 3.188, 6.409]], "La": [[6.656, 1.578, 2.922], [5.696, 10.649, 0.327], [9.667, 2.797, 9.595], [3.56, 10.361, 8.405], [5.668, 5.318, 3.565], [1.217, 3.932, 1.919], [5.144, 11.183, 5.324], [9.509, 5.612, 7.386], [10.046, 2.746, 5.015], [1.301, 2.274, 7.238], [1.517, 10.694, 4.923], [8.468, 8.854, 2.578], [10.56, 0.848, 1.853], [7.5, 0.244, 8.064], [6.894, 8.045, 6.0]], "N": [[4.36, 10.808, 2.98], [2.329, 8.772, 9.561], [3.505, 9.875, 6.118], [7.972, 6.268, 2.468], [2.148, 8.463, 3.794], [5.704, 3.483, 10.248], [2.882, 6.282, 9.221], [8.527, 5.174, 10.781], [5.866, 8.536, 1.405], [10.784, 8.818, 9.501], [0.003, 11.061, 11.16], [9.125, 7.143, 5.466], [11.275, 6.431, 3.899], [1.979, 6.574, 6.495], [9.961, 3.974, 2.887], [3.554, 2.88, 2.647], [10.295, 9.693, 4.02], [5.531, 4.425, 7.596], [11.073, 8.167, 0.977], [6.705, 3.569, 1.972], [8.333, 8.025, 10.966], [2.794, 3.795, 8.161], [11.23, 6.027, 9.07], [5.788, 6.685, 10.153], [5.625, 2.695, 4.783], [5.035, 7.781, 4.226], [0.536, 8.937, 6.783]], "O": [[3.037, 1.31, 5.674], [2.763, 10.923, 0.293], [3.413, 1.239, 9.437], [5.124, 5.642, 1.388], [2.392, 5.715, 2.905], [9.554, 0.31, 9.16], [0.698, 2.753, 9.657], [9.019, 10.029, 6.942], [10.886, 0.583, 6.016], [4.998, 1.472, 0.975], [5.641, 1.613, 7.483], [2.937, 4.139, 0.044], [4.741, 7.263, 6.969], [7.379, 10.302, 10.016], [9.283, 2.395, 0.517], [8.967, 1.11, 3.641], [6.264, 9.629, 7.578], [2.8, 8.05, 1.001], [1.451, 1.916, 0.884], [10.626, 3.528, 7.154], [7.35, 10.098, 4.542], [3.708, 4.92, 5.217], [8.595, 10.686, 1.233], [8.098, 1.548, 6.149], [1.191, 0.149, 8.444], [0.427, 5.496, 0.38], [1.334, 3.518, 4.868], [1.389, 0.687, 3.085], [8.067, 3.781, 8.161], [7.598, 6.859, 8.097], [8.146, 4.438, 5.28], [4.943, 9.184, 9.943]], "Zr": [[1.209, 7.347, 2.355], [6.836, 8.309, 9.332], [1.149, 9.346, 11.161], [9.365, 9.994, 10.704], [1.675, 4.733, 9.856]]}}, "structure_relaxed_by_dft": {"cubic_cell_side_angstrom": 11.283, "positions_angstrom": {"Hf": [[1.72, 5.496, 4.778], [3.732, 5.57, 7.44], [6.747, 6.833, 0.719], [3.551, 2.924, 4.648], [3.416, 8.005, 5.579], [4.077, 8.73, 2.675], [4.813, 3.56, 0.794], [9.249, 5.604, 3.892], [8.525, 4.098, 1.295], [3.089, 0.902, 1.942], [6.764, 4.994, 9.297], [10.832, 10.324, 7.907], [9.15, 10.872, 5.101], [3.844, 7.616, 10.564], [4.544, 2.828, 8.718], [10.188, 6.796, 10.799], [1.171, 7.577, 8.372], [1.544, 1.033, 10.407], [11.001, 8.022, 5.148], [6.786, 3.191, 6.411]], "La": [[6.701, 1.629, 2.989], [5.887, 10.604, 0.447], [9.665, 2.804, 9.564], [3.618, 10.401, 8.433], [5.536, 5.326, 3.532], [1.225, 3.932, 1.964], [5.152, 11.143, 5.293], [9.531, 5.616, 7.387], [10.031, 2.698, 5.033], [1.321, 2.283, 7.264], [1.539, 10.706, 4.88], [8.743, 8.751, 2.494], [10.546, 0.906, 1.845], [7.5, 0.243, 8.008], [6.914, 8.018, 5.941]], "N": [[4.264, 10.767, 3.009], [2.352, 8.797, 9.582], [3.509, 9.9, 6.137], [7.985, 6.243, 2.443], [2.08, 8.372, 3.852], [5.715, 3.498, 10.23], [2.903, 6.316, 9.247], [8.557, 5.181, 10.753], [5.664, 8.446, 1.345], [10.8, 8.831, 9.529], [11.247, 11.105, 11.154], [9.197, 7.1, 5.454], [11.269, 6.326, 3.83], [1.944, 6.585, 6.496], [9.921, 3.881, 2.881], [3.549, 2.87, 2.649], [10.39, 9.63, 4.053], [5.53, 4.443, 7.585], [10.952, 8.283, 1.051], [6.685, 3.547, 1.954], [8.289, 8.046, 10.983], [2.792, 3.835, 8.18], [11.246, 6.015, 9.138], [5.797, 6.703, 10.125], [5.612, 2.736, 4.772], [4.986, 7.776, 4.236], [0.535, 8.914, 6.818]], "O": [[3.037, 1.318, 5.712], [2.698, 10.928, 0.267], [3.387, 1.291, 9.408], [5.112, 5.585, 1.334], [2.473, 5.713, 2.894], [9.56, 0.339, 9.119], [0.693, 2.786, 9.662], [9.001, 10.0, 6.944], [10.889, 0.519, 6.07], [4.96, 1.42, 0.945], [5.644, 1.624, 7.489], [2.921, 4.126, 0.071], [4.745, 7.287, 6.981], [7.4, 10.316, 9.958], [9.238, 2.392, 0.489], [9.017, 1.03, 3.648], [6.259, 9.623, 7.529], [2.714, 8.061, 1.006], [1.452, 1.945, 0.876], [10.632, 3.521, 7.138], [7.389, 10.029, 4.517], [3.716, 4.909, 5.24], [8.511, 10.668, 1.215], [8.05, 1.517, 6.064], [1.188, 0.165, 8.454], [0.441, 5.681, 0.554], [1.35, 3.534, 4.846], [1.372, 0.753, 3.09], [8.06, 3.764, 8.139], [7.609, 6.848, 8.075], [8.177, 4.407, 5.306], [4.984, 9.233, 9.967]], "Zr": [[1.123, 7.275, 2.275], [6.825, 8.319, 9.291], [1.093, 9.377, 11.153], [9.355, 10.031, 10.68], [1.722, 4.751, 9.851]]}}, "run_times": ["melt and quench on the learned potential PET-MAD-S 1.6 (with VASP's single points, to correct its pressure), 6 runs (99 to 104 atoms): 5,124 to 7,078 s each on 4 vCPUs (Intel Xeon).", "r²SCAN+rVV10 relaxation in VASP, 6 runs (99 to 104 atoms): 610 to 1,912 s each on 16 vCPUs (AMD EPYC, Intel Xeon).", "r²SCAN response to a field in VASP, 4 runs (99 to 104 atoms): 1,983 to 2,763 s each on 16 vCPUs (AMD EPYC, Intel Xeon).", "r²SCAN+rVV10 force constants in VASP, 4 runs (99 to 104 atoms): 779 to 1,588 s each on 16 vCPUs (AMD EPYC).", "r²SCAN+rVV10 elastic constants in VASP, 6 runs (99 to 104 atoms): 1,811 to 3,402 s each on 16 vCPUs (AMD EPYC, Intel Xeon).", "HSE06 levels in VASP, 4 runs (99 to 104 atoms): 363 to 611 s each on 16 vCPUs (AMD EPYC, Intel Xeon).", "r²SCAN optical spectrum in VASP, 4 runs (99 to 104 atoms): 866 to 1,705 s each on 16 vCPUs (AMD EPYC)."]}